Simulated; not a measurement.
{"subject": "a clean grain boundary", "material": "W (bcc)", "boundary": "Σ73 (1 1 12)[1-10] symmetric tilt boundary", "method": "Plane-wave PAW DFT in our DFT code, at 0 K, without vibrations or spin–orbit coupling. The cell is a periodic bicrystal of 96 atoms, with two equivalent boundaries about 13 Å apart. r²SCAN relaxed its atoms (to 0.01 eV/Å, from a shaken start in place of the program's test for saddles) and its third vector, with the other two held at r²SCAN's bulk lattice. The boundary's energy is the bicrystal's excess over the perfect crystal, on the same k-points in the plane. The work of separation is the energy to part one boundary into two faces in the same repeat, so it has no plastic work and no larger reconstruction. The faces are as the cut leaves them, and may keep part of the boundary. r²SCAN relaxed the faces on a coarser mesh, and their energy is on the bicrystal's. The values in PBEsol and RPBE are single points on r²SCAN's structures, scaled evenly to each method's own bulk volume. The bicrystal's mesh has 64 k-points, a Gaussian smearing of 0.15 eV is extrapolated to none, and the smooth cutoff's middle is 450 eV in r²SCAN, 450 eV in PBEsol and 450 eV in RPBE. The search for lower electronic states was on for these energies.", "search": "Potentials only proposed the structures. 1,406 trials, many with annealing, varied the grains' slide and the boundary's number of atoms, in repeats of up to 2 coincidence cells. Most ran on the learned potential NEP89, and the learned potential PET-MAD ranked the best. The first two searches, which were independent, ended on the same energy. r²SCAN relaxed 5 candidates, and this is the lowest that ended soundly, or the simplest within 0.003 J/m² plus 0.7% of it. The cut is the weakest that the potential found among 86 flat and wavy ones, with the two weakest compared in r²SCAN.", "lab_check": "This sort missed its lab check, of clean boundaries in metals. The median of three of our higher-energy boundaries stood for a polycrystal. The energies were measured hot, and ours are at 0 K. Works of separation are unchecked.", "our_tests": "These are of samples from all our crystals. Of 62 boundaries searched again, about three times as long and from other seeds, 4 fell by 3 to 5% in energy and no other by over 1%. In 30, grains 1.7 times as thick changed the energy by 1.3% on average (at most 6.5%), and the excess volume by 0.03 Å (10% of its mean). Relaxing 13 again, with no symmetry and the program's own tolerances and test for saddles, left 12 within 0.5%, while one grain of the other transformed. On six, VASP's r²SCAN was within 3% of our DFT code's in the work of separation, and in the energy within 4%, or 0.003 J/m² for a twin of 0.02.", "doubts": ["Some of these results are doubtful; see the notes after them."], "geometry": {"relation": "The upper grain is the lower one turned by 180° about the boundary's normal.", "disorientation_deg": 13.4, "lower_grain's_directions": {"x": "[1-10]", "y": "[66-1]"}, "r²SCAN_lattice_constants_A": [3.169, 3.169, 3.169], "in_series": ["symmetric tilt about [1-10], at 13.4° (the tilt angle, which is 0° on (001))"]}, "boundary_energy_J_m2": {"r²SCAN": 2.131, "PBEsol": 2.061, "RPBE": 1.915}, "work_of_separation_J_m2": {"r²SCAN": 6.35, "PBEsol": 6.48, "RPBE": 5.52}, "agreement": "The methods agree on the sign of the boundary's energy, and span 10% of r²SCAN's value. The methods agree on the sign of the work of separation, and span 15% of r²SCAN's value.", "r²SCAN_plain_faces": {"about": "r²SCAN relaxed the perfect crystal's slab, 14 Å thick or more and in its smallest repeat, at the flat cut on this plane that the potential found weakest. Where the grains' planes differ, it's the mean of their two slabs. The work to those faces is the work of that cleaving less the boundary's energy.", "work_of_cleaving_the_perfect_crystal_J_m2": 8.46, "work_of_separation_to_those_faces_J_m2": 6.33}, "r²SCAN_form": {"about": "A bond joins atoms within 3.83 Å. An atom is disturbed if its nearest shells, of twelve or more atoms, lie, as a root mean square, over a tenth of the shortest bond from their places in either grain. A hole's radius is the distance from its middle to the nearest nucleus. Counts are for one boundary.", "excess_volume_A3_per_A2": 0.22, "repeat_in_coincidence_cells": 1, "repeat's_area_A2": 60.7, "the_boundary's_plane_is": "a glide plane", "disturbed_atoms_per_nm2": 16.5, "net_bonds_missing_per_nm2": 9.9, "bonds_cut_in_separation_per_nm2": 52.7, "shortest_distances_A": {"bicrystal": {"W–W": 2.6}, "bulk": {"W–W": 2.74}}, "roomiest_hole's_radius_A": {"bicrystal": 2.26, "bulk": 1.77}}, "r²SCAN_sites": {"about": "The 12 most disturbed of the boundary's unlike sites, and then the bulk's.", "columns": ["element", "height_over_the_boundary_A", "in_each_repeat", "bonds", "shortest_bond_A", "mean_bond_A", "voronoi_volume_A3", "bader_charge_e"], "rows": [["W", 0.69, 2, 11, 2.6, 2.77, 15.4, -0.2], ["W", 1.4, 2, 13, 2.6, 3.08, 19.7, 0.07], ["W", 2.09, 2, 13, 2.6, 2.89, 16.0, 0.02], ["W", 0.81, 2, 14, 2.77, 3.04, 18.1, -0.01], ["W", 3.0, 2, 13, 2.6, 2.93, 16.7, -0.02], ["W", 0.82, 2, 14, 2.74, 2.96, 16.4, 0.0], ["W", 0.77, 2, 14, 2.64, 2.89, 15.2, 0.04], ["W", 0.8, 2, 14, 2.69, 2.92, 15.8, 0.0], ["W", 3.58, 2, 14, 2.62, 2.92, 15.7, 0.03], ["W", 2.38, 2, 14, 2.64, 2.92, 15.8, 0.0], ["W", 2.43, 2, 14, 2.69, 2.95, 16.4, 0.01], ["W", 2.61, 2, 14, 2.6, 2.97, 16.6, 0.04], ["W", "bulk", null, 14, 2.74, 2.93, 15.9, 0.0]]}, "r²SCAN_other_forms": [{"repeat_in_coincidence_cells": 2, "boundary_energy_J_m2": 2.264, "excess_volume_A3_per_A2": 0.23}, {"repeat_in_coincidence_cells": 2, "boundary_energy_J_m2": 2.271, "excess_volume_A3_per_A2": 0.21}], "r²SCAN_structure": {"about": "The relaxed bicrystal, in Cartesian Å. One boundary lies at z = 12.80, and the other at about 0.", "cell": [[4.482, 0.0, 0.0], [2.241, 13.538, 0.0], [0.0, 0.0, 25.607]], "atoms": ["W 4.48 1.82 0.69", "W 2.24 4.04 0.77", "W 4.48 6.24 0.80", "W 4.48 10.75 0.81", "W 2.24 8.48 0.82", "W 2.24 12.85 1.40", "W 2.24 1.62 2.09", "W 4.48 3.90 2.31", "W 2.24 6.13 2.38", "W 4.48 8.37 2.43", "W 2.24 10.55 2.61", "W 4.48 12.72 3.00", "W 4.48 1.44 3.58", "W 2.24 3.71 3.83", "W 4.48 5.96 3.97", "W 2.24 8.18 4.07", "W 4.48 10.37 4.25", "W 2.24 12.57 4.61", "W 2.24 1.28 5.08", "W 4.48 3.52 5.38", "W 2.24 5.76 5.54", "W 4.48 7.98 5.67", "W 2.24 10.19 5.87", "W 4.48 12.41 6.16", "W 4.48 1.12 6.64", "W 2.24 3.35 6.94", "W 4.48 5.56 7.13", "W 2.24 7.78 7.26", "W 4.48 10.01 7.43", "W 2.24 12.26 7.72", "W 2.24 0.97 8.19", "W 4.48 3.17 8.55", "W 2.24 5.36 8.74", "W 4.48 7.58 8.84", "W 2.24 9.82 8.98", "W 4.48 12.10 9.22", "W 4.48 0.81 9.80", "W 2.24 2.99 10.19", "W 4.48 5.17 10.37", "W 2.24 7.40 10.42", "W 4.48 9.63 10.50", "W 2.24 11.92 10.71", "W 2.24 0.68 11.40", "W 2.24 5.06 11.99", "W 4.48 2.79 11.99", "W 4.48 7.30 12.01", "W 2.24 9.50 12.03", "W 4.48 11.72 12.11", "W 2.24 11.72 13.49", "W 4.48 9.50 13.58", "W 2.24 7.30 13.60", "W 2.24 2.79 13.61", "W 4.48 5.06 13.62", "W 4.48 0.68 14.20", "W 4.48 11.92 14.90", "W 2.24 9.63 15.11", "W 4.48 7.40 15.18", "W 2.24 5.17 15.24", "W 4.48 2.99 15.42", "W 2.24 0.81 15.81", "W 2.24 12.10 16.39", "W 4.48 9.82 16.63", "W 2.24 7.58 16.77", "W 4.48 5.36 16.87", "W 2.24 3.17 17.06", "W 4.48 0.97 17.42", "W 4.48 12.26 17.88", "W 2.24 10.01 18.18", "W 4.48 7.78 18.35", "W 2.24 5.56 18.47", "W 4.48 3.35 18.67", "W 2.24 1.12 18.97", "W 2.24 12.41 19.44", "W 4.48 10.19 19.74", "W 2.24 7.98 19.94", "W 4.48 5.76 20.06", "W 2.24 3.52 20.23", "W 4.48 1.28 20.53", "W 4.48 12.57 21.00", "W 2.24 10.37 21.35", "W 4.48 8.18 21.54", "W 2.24 5.96 21.64", "W 4.48 3.71 21.78", "W 2.24 1.44 22.03", "W 2.24 12.72 22.60", "W 4.48 10.55 22.99", "W 2.24 8.37 23.17", "W 4.48 6.13 23.23", "W 2.24 3.90 23.30", "W 4.48 1.62 23.51", "W 4.48 12.85 24.21", "W 4.48 8.48 24.79", "W 2.24 10.75 24.80", "W 2.24 6.24 24.81", "W 4.48 4.04 24.84", "W 2.24 1.82 24.92"]}, "notes_on_the_results": {"doubts": ["The grains are distorted even in their middles (an atom's neighbours lie up to 0.13 Å from their places), so the two boundaries interact. ", "Its other forms may differ from it only in their grains' thickness."]}, "run_times": ["search for the boundary's low forms, on the learned potential NEP89 (in LAMMPS) and the learned potential PET-MAD, 2 runs: 412 to 424 s each on 16 vCPUs (Intel Xeon).", "r²SCAN relaxation of the bulk, in our DFT code (1 atoms): 18 s on 16 vCPUs (AMD EPYC).", "r²SCAN relaxation of one form of the boundary, with single points of it and of the perfect crystal, in our DFT code, 3 runs (96 atoms): 296 to 412 s each on 16 vCPUs (AMD EPYC).", "r²SCAN relaxation of one form of the boundary, with single points of it and of the perfect crystal, in our DFT code, 2 runs (194 to 200 atoms): 544 to 662 s each on 32 vCPUs (AMD EPYC, Intel Xeon).", "r²SCAN single points of the bicrystal and the perfect crystal, in our DFT code (96 atoms): 1,328 s on 16 vCPUs (AMD EPYC).", "search for the weakest cut, on the learned potential PET-MAD (96 atoms): 47 s on 16 vCPUs (AMD EPYC).", "r²SCAN relaxation and single point of the cleaved cell, in our DFT code, 2 runs (96 atoms): 1,493 to 9,094 s each on 32 vCPUs (AMD EPYC, Intel Xeon).", "PBEsol relaxation of the bulk, in our DFT code (1 atoms): 13 s on 16 vCPUs (AMD EPYC).", "PBEsol single points of the bicrystal and the perfect crystal, in our DFT code (96 atoms): 1,001 s on 16 vCPUs (Intel Xeon 6975P-C).", "PBEsol single point of the cleaved cell, in our DFT code (96 atoms): 430 s on 32 vCPUs (Intel Xeon).", "RPBE relaxation of the bulk, in our DFT code (1 atoms): 14 s on 16 vCPUs (AMD EPYC).", "RPBE single points of the bicrystal and the perfect crystal, in our DFT code (96 atoms): 756 s on 16 vCPUs (Intel Xeon 6975P-C).", "RPBE single point of the cleaved cell, in our DFT code (96 atoms): 1,449 s on 32 vCPUs (Intel Xeon).", "r²SCAN single points of the bicrystal and the perfect crystal, in our DFT code (200 atoms): 1,735 s on 32 vCPUs (AMD EPYC).", "r²SCAN single points of the bicrystal and the perfect crystal, in our DFT code, in which at least one calculation stopped for want of memory: 3,093 s on 32 vCPUs (AMD EPYC 9755).", "r²SCAN single points of the bicrystal and the perfect crystal, in our DFT code (194 atoms): 115 s on one H100.", "search for the perfect crystal's weakest flat cut, on the learned potential PET-MAD (54 atoms): 70 s on 8 vCPUs (AMD EPYC).", "r²SCAN relaxation and single point of the cleaved cell, in our DFT code (54 atoms): 1,274 s on 16 vCPUs (AMD EPYC)."]}